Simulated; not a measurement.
{"formula": "LiHgCl3", "space_group": "Cmc2_1", "property": "effective masses", "method": {"name": "r²SCAN+rVV10 without spin–orbit coupling or phonons, as the bare bands' conductivity masses, averaged over each edge's carriers at 300 K", "program": "The DFT code and BoltzTraP2 26.3.1", "known_error": "We have no test on bands as narrow as its holes', whose masses depend strongly on the functional, and whose real carriers often hop as small polarons, while in our tests the electrons' masses of 12 semiconductors were 8% off HSE06's."}, "notes": ["The layers lie in the ac plane.", "A carrier's mass is the harmonic mean over directions.", "The distance to the next band is the least at one k-point, among the states within 0.1 eV of the edge.", "Spin–orbit coupling on its heavy atoms can change the masses markedly.", "Coordinates of k are in the reciprocal axes of the conventional cell.", "The remaining notes are on the crystal's structure and ground state.", "The gap of a halide in r²SCAN+rVV10 is typically 25 to 35% too narrow, by our tests."], "caution": "Some of these results are doubtful; see the notes after them.", "values": {"electron_mass_mₑ": 0.52, "electron_masses_by_direction_mₑ": {"along c": 0.43, "along a": 0.5, "along b": 0.7}, "electron_mass_within_layers_mₑ": 0.46, "electron_density_of_states_mass_mₑ": 0.51, "effective_density_of_conduction_states_at_300_K_per_cm3": 9.1e+18, "conduction_bottom_at": "Γ", "distance_to_the_next_conduction_band_eV": 1.31, "hole_mass_mₑ": 3.0, "hole_masses_by_direction_mₑ": {"along c": 1.9, "along a": 3.4, "along b": 6.8}, "hole_mass_within_layers_mₑ": 2.4, "hole_density_of_states_mass_mₑ": 3.7, "effective_density_of_valence_states_at_300_K_per_cm3": 1.8e+20, "valence_top_at": "Γ", "distance_to_the_next_valence_band_eV": 0.0}, "structure": {"cell": {"a": 4.352, "b": 17.495, "c": 6.192}, "sites": [["Li", "4a", 0, 0.1182, 0], ["Hg", "4a", 0, 0.3496, 0.039], ["Cl", "4a", 0, 0.0857, 0.3653], ["Cl", "4a", 0, 0.2384, 0.7954], ["Cl", "4a", 0, 0.4231, 0.3769]], "relaxed_in": "r²SCAN+rVV10", "starting_structure": "a calculated one from the Alexandria database"}, "ground_state": {"method": "r²SCAN+rVV10", "program": "dft", "energy_above_hull_meV_per_atom": 46, "magnetic_order": "none"}, "notes_on_the_results": {"notes": ["With spin–orbit coupling the valence top is at a point near k = (0, 0.17, 0), so the holes' masses may differ from these."]}, "run_times": {"this_property": ["r²SCAN+rVV10 single point with band energies, 2 runs (10 atoms, 48 k-points): 17 s (bands at 21 k-points) and 25 s (bands at 51 k-points) on 4 vCPUs (Intel Xeon).", "r²SCAN+rVV10 single point with band energies, 4 runs (10 atoms, 48 k-points): from 6 s (bands at 270 k-points) to 21 s (bands at 320 k-points) on 16 vCPUs, summing to 52 s.", "BoltzTraP2, band interpolation and Boltzmann transport (10 atoms, 4 bands, 566 irreducible k-points): 16 s on 4 vCPUs (AMD EPYC).", "Together these used 18 vCPU-minutes."]}}